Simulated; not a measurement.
{"formula": "YCuSe2", "space_group": "C2/m", "property": "surface energy and band edges", "of": {"face": "(2 0 1)", "termination": "CuSe, with Y at 0.82 Å beneath it as cut"}, "method": {"name": "r²SCAN on a slab, with HSE06 for the band edges that are marked so", "program": "dft", "known_error": "In our tests on ten faces, ionisation energies were on average 0.4 eV off in HSE06 and 0.8 in r²SCAN, and up to 1.1 and 1.7 too low (MgO), and seven faces' affinities 0.3 and 0.4 eV off on average, and up to 0.9 and 1.2; the surface energy is untested."}, "notes": ["The slab is bare and stoichiometric. A learned potential (PET-OMat) chose its cut and starting positions, from which r²SCAN relaxed it, with its middle held. A reconstruction may have been missed.", "The remaining notes are on the crystal's structure and ground state.", "r²SCAN puts Cu's and Ag's filled d levels too high, so such a compound's gap is typically 0.6 to 1.1 eV too narrow, and can close."], "values": {"surface_energy_J_per_m2": 0.35, "ionisation_energy_eV": 4.65, "electron_affinity_eV": 3.24, "ionisation_energy_hse06_eV": 5.05, "electron_affinity_hse06_eV": 3.09, "gap_at_face_eV": 1.41, "tensile_surface_stress_averaged_over_directions_N_per_m": 0.1, "outer_atoms_move_out_from_slab_middle_A": {"Cu": -0.4, "Se": 0.06}}, "structure": {"cell": {"a": 14.556, "b": 4.07, "c": 7.088, "beta": 117.98}, "sites": [["Y", "4i", 0.2496, 0, 0.255], ["Cu", "4i", 0.0642, 0, 0.4056], ["Se", "4i", 0.1267, 0, 0.7954], ["Se", "4i", 0.3805, 0, 0.7058]], "relaxed_in": "r²SCAN", "starting_structure": "a guess, made by putting other elements into another crystal's structure, and relaxing or resizing it with learned potentials", "slab": {"atoms": 40, "thickness_A": 18.5, "surface_cell": {"a": 4.07, "b": 12.48, "gamma": 80.6}}}, "ground_state": {"method": "r²SCAN", "program": "dft", "energy_above_hull_meV_per_atom": 3, "magnetic_order": "none"}, "notes_on_the_results": {"notes": ["The cut breaks 4.0 Cu–Se (2.46 Å) and 4.0 Y–Se (2.89 Å) bonds per nm², besides 2.0 Cu–Cu (2.76 Å) contacts, for the two new faces together."]}, "run_times": {"this_property": ["The learned potential PET-OMat, first guess at the structure, which DFT may not use (8 atoms): 14 s on 4 vCPUs (Intel Xeon).", "The learned potential PET-OMat, screening and relaxations of candidate slabs, 3 runs (at most 128 atoms): from 27 s (1 face) to 2.7 min (15 faces) on 16 vCPUs (AMD EPYC), summing to 3.7 min.", "r²SCAN relaxation in a fixed cell, 6 runs (cell with vacuum): from 11 s (16 atoms, 12 k-points, 4 steps) to 31 s (40 atoms, 8 k-points, 5 steps) on 16 vCPUs, summing to 1.7 min.", "r²SCAN single point, 11 runs: from 11 s (8 atoms, 70 k-points) to 43 s (24 atoms, 10 k-points, cell with vacuum) on 4 vCPUs (AMD EPYC), summing to 3.9 min.", "r²SCAN single point (40 atoms, 10 k-points, cell with vacuum): 20 s on 16 vCPUs (AMD EPYC).", "r²SCAN single point with band energies, 3 runs (cell with vacuum): from 25 s (24 atoms, 15 k-points, bands at 26 k-points) to 49 s (40 atoms, 10 k-points, bands at 24 k-points) on 16 vCPUs, summing to 1.8 min.", "r²SCAN single point with band energies, 2 runs (8 atoms, bands at 1 k-point): 8 s (45 k-points) and 12 s (108 k-points) on 4 vCPUs (AMD EPYC).", "HSE06 single point with band energies (8 atoms, 108 k-points, bands at 2 k-points): 28 s on 16 vCPUs (Intel Xeon).", "HSE06 single point, 3 runs (cell with vacuum): from 21 s (16 atoms, 6 k-points) to 39 s (24 atoms, 3 k-points) on 16 vCPUs, summing to 87 s.", "Together these used 2.8 vCPU-hours.", "These runs were for 3 cuts of its faces together."]}}